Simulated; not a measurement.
{"formula": "BaCdBiF", "space_group": "P4/nmm", "property": "a calculation that gave no result", "of": {"calculation": "an absorption spectrum with spin–orbit coupling", "settings": {"gap": "HSE06", "wavelength": 589, "thickness": 500}}, "method": {"name": "an absorption spectrum with spin–orbit coupling, for the crystal as relaxed in r²SCAN+rVV10", "program": "dft"}, "notes": ["The remaining notes are on the crystal's structure and ground state.", "The ground state's two gaps alone don't show whether spin–orbit coupling has inverted the bands.", "Without spin–orbit coupling, the gap in r²SCAN+rVV10 of a compound of Pb, Bi or Po can be far wider than the real one, as it is in PbTe and Bi₂Te₃.", "With spin–orbit coupling a gap in r²SCAN+rVV10 is usually too narrow, unless the bands are inverted, so it needn't be nearer the real one than the gap without."], "structure": {"origin_choice": 2, "cell": {"a": 4.661, "c": 9.686}, "sites": [["Ba", "2c", 0.25, 0.25, 0.3634], ["Cd", "2a", 0.75, 0.25, 0], ["Bi", "2c", 0.25, 0.25, 0.806], ["F", "2b", 0.75, 0.25, 0.5]], "relaxed_in": "r²SCAN+rVV10", "starting_structure": "a calculated one, made by putting other elements into a structure from the Materials Project or the Crystallography Open Database and relaxing it with the learned potential PET-OMat"}, "ground_state": {"method": "r²SCAN+rVV10", "program": "dft", "energy_above_hull_meV_per_atom": 0, "magnetic_order": "none"}, "notes_on_the_results": {"notes": ["With spin–orbit coupling r²SCAN's bands have no gap, against 0.48 eV without it, and a metal's spectrum with the coupling hasn't been set up here."]}, "run_times": {"this_calculation": ["r²SCAN single point, 2 runs (8 atoms): 11 s (75 k-points) and 14 s (192 k-points) on 4 vCPUs (Intel Xeon).", "r²SCAN single point with band energies, 2 runs (8 atoms, 100 k-points): 11 s (bands at 3 k-points) and 25 s (bands at 65 k-points) on 4 vCPUs (Intel Xeon).", "r²SCAN+SOC single point with band energies (8 atoms, 64 k-points, with a search for the band edges over many further k-points): 26 s on 16 vCPUs (Intel Xeon).", "Together these used 11 vCPU-minutes."]}}